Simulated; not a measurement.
{"formula": "Zn2SnO4", "space_group": "P4_122", "property": "effective masses", "method": {"name": "r²SCAN without spin–orbit coupling or phonons, as the bare bands' conductivity masses, averaged over each edge's carriers at 300 K", "program": "The DFT code and BoltzTraP2 26.3.1"}, "notes": ["A carrier's mass is the harmonic mean over directions.", "The distance to the next band is the least at one k-point, among the states within 0.1 eV of the edge.", "The remaining notes are on the crystal's structure and ground state.", "The gap of an oxide of Zn, Cd, In or tetravalent Sn in r²SCAN is often half the real one."], "caution": "Some of these results are doubtful; see the notes after them.", "values": {"electron_mass_mₑ": 0.25, "electron_masses_by_direction_mₑ": {"in the ab plane": 0.25, "along c": 0.25}, "electron_density_of_states_mass_mₑ": 0.24, "effective_density_of_conduction_states_at_300_K_per_cm3": 3e+18, "conduction_bottom_at": "Γ", "distance_to_the_next_conduction_band_eV": 2.93, "hole_mass_mₑ": 3.4, "hole_masses_by_direction_mₑ": {"in the ab plane": 2.6, "along c": 8.3}, "hole_density_of_states_mass_mₑ": 11, "effective_density_of_valence_states_at_300_K_per_cm3": 8.8e+20, "valence_top_at": "Z", "distance_to_the_next_valence_band_eV": 0.0}, "measured": ["Measured on Zn2SnO4 (Fd-3m): electron mass 0.23 m_e."], "structure": {"cell": {"a": 6.133, "c": 8.616}, "sites": [["Zn", "4a", 0, 0.2248, 0], ["Zn", "4c", 0.2539, 0.2539, 0.375], ["Sn", "4b", 0.5, 0.2339, 0], ["O", "8d", 0.0103, 0.2553, 0.756], ["O", "8d", 0.2574, 0.4775, 0.9901]], "relaxed_in": "r²SCAN", "starting_structure": "a calculated one from the Alexandria database"}, "ground_state": {"method": "r²SCAN", "program": "dft", "energy_above_hull_meV_per_atom": 8, "magnetic_order": "none"}, "notes_on_the_results": {"notes": ["The valence band comes within 0.02 eV of its top at Γ too.", "Two bands meet at the valence top."], "on_the_method": {"known_error": "We have no test on bands as narrow as its holes', whose masses depend strongly on the functional, and whose real carriers often hop as small polarons, while in our tests the electrons' masses of 12 semiconductors were 8% off HSE06's."}}, "run_times": {"this_property": ["r²SCAN single point with band energies, 6 runs (28 atoms, 36 k-points): from 16 s (bands at 24 k-points) to 2.0 min (bands at 320 k-points) on 16 vCPUs, summing to 6.1 min.", "r²SCAN single point with band energies (28 atoms, 36 k-points, bands at 1 k-point): 16 s on 4 vCPUs (Intel Xeon).", "BoltzTraP2, band interpolation and Boltzmann transport (28 atoms, 9 bands, 425 irreducible k-points): 7 s on 4 vCPUs (Intel Xeon).", "Together these used 99 vCPU-minutes."]}}